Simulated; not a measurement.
{"material": "In(101) on Ti-ended Ti₅Si₃(0001) (Mn₅Si₃ structure)", "family": "metal films on silicides and a germanide", "design": {"metal": "In(101)", "substrate": "Ti5Si3(0001):Ti"}, "interface": "In(101) on Ti-ended Ti₅Si₃(0001) (Mn₅Si₃ structure)", "metal_structure": "body-centred tetragonal", "model": "A clean film on a clean face, at 0 K. It is strained to a common cell with at least six of its atoms to a layer, and never to a smaller one or a multiple of that, even where the two lattices match, so it usually meets the face at many different sites. The work of adhesion is the work to part them, or twice the metal's surface energy if that is less. The contact angle follows from it by the Young–Dupré equation.", "method": "r²SCAN+rVV10 with PAW at 450 eV, in the DFT code. The learned potential PET-MAD searched for the face's reconstruction and the film's placing, and DFT relaxed the lowest that it found, with the ceramic's lower half held and the film's outer layers rigid. There is no dipole correction. Each material's crystal and surface energy, and an insulator's band edges, were calculated once beforehand, and aren't among this design's timed runs.", "check_against_measurements": {"summary": "No measurement of wetting was found for these crystals, so the values are unchecked. On insulating oxides and halides, the same method's changes were 0.73 J/m² off, against 0.84 for predicting none.", "properties": {}}, "warnings": ["This face's ending names its highest atoms, or an ionic crystal's highest cation, which needn't make up its whole outer plane."], "caution": "Some of these results are doubtful; see the notes after them.", "work_of_adhesion_J_per_m2": 1.03, "work_to_part_J_per_m2": 2.49, "work_to_part_before_sides_relax_J_per_m2": 2.92, "work_to_part_by_PET_MAD_J_per_m2": 2.07, "given_back_as_sides_relax_J_per_m2": {"film": 0.24, "ceramic": 0.19}, "contact_angle_degrees": 0, "metal_surface_energy_J_per_m2": 0.52, "ceramic_surface_energy_mean_of_both_faces_J_per_m2": 2.35, "first_layer_above_highest_ceramic_atom_angstrom": 1.53, "first_layer_to_nearest_ceramic_atom": {"In–Ti": {"least_angstrom": 2.79, "mean_angstrom": 2.9, "film_atoms": 16, "film_atoms_near_the_least": 16, "near_means_within_angstrom": 0.35}, "In–Si": {"least_angstrom": 2.73, "mean_angstrom": 3.39, "film_atoms": 16, "film_atoms_near_the_least": 9, "near_means_within_angstrom": 0.35}}, "in_the_top_angstrom_of_a_cell_of_the_bare_face": "2 Ti", "area_angstrom2": 143.5, "film_principal_strains": [-0.0032, -0.0528], "angle_as_laid_between_film_shortest_in_plane_bond_and_face_shortest_repeat_degrees": 30.0, "k_mesh": [3, 3, 1], "crystals": ["Ti₅Si₃ is indexed in P63/mcm, with a = 7.432 Å, c = 5.100 Å, as DFT relaxed it. It started from the Crystallography Open Database's entry 1541130, which PET-MAD relaxed first."], "structure_relaxed_by_PET_MAD": {"cell_angstrom": [[0.0, -12.872, 0.0], [11.148, -6.436, 0.0], [0.0, 0.0, 30.428]], "elements": ["Ti", "Ti", "Ti", "Ti", "Ti", "Ti", "Ti", "Ti", "Ti", "Si", "Si", "Si", "Si", "Si", "Si", "Si", "Si", "Si", "Ti", "Ti", "Ti", "Ti", "Ti", "Ti", "Ti", "Ti", "Ti", "Ti", "Ti", "Ti", "Ti", "Ti", "Ti", "Si", "Si", "Si", "Si", "Si", "Si", "Si", "Si", "Si", "Ti", "Ti", "Ti", "Ti", "Ti", "Ti", "Ti", "Ti", "Ti", "Ti", "Ti", "Ti", "Ti", "Ti", "Ti", "Si", "Si", "Si", "Si", "Si", "Si", "Si", "Si", "Si", "Ti", "Ti", "Ti", "Ti", "Ti", "Ti", "Ti", "Ti", "Ti", "Ti", "Ti", "Ti", "Ti", "Ti", "Ti", "Si", "Si", "Si", "Si", "Si", "Si", "Si", "Si", "Si", "Ti", "Ti", "Ti", "Ti", "Ti", "Ti", "In", "In", "In", "In", "In", "In", "In", "In", "In", "In", "In", "In", "In", "In", "In", "In", "In", "In", "In", "In", "In", "In", "In", "In", "In", "In", "In", "In", "In", "In", "In", "In", "In", "In", "In", "In", "In", "In", "In", "In", "In", "In", "In", "In", "In", "In", "In", "In", "In", "In", "In", "In", "In", "In", "In", "In", "In", "In", "In", "In", "In", "In", "In", "In"], "positions_angstrom": [[1.872, -12.871, 5.673], [9.304, -12.871, 5.673], [5.588, -6.435, 5.673], [2.779, -8.059, 5.672], [10.211, -8.059, 5.672], [6.495, -14.495, 5.672], [6.495, -11.248, 5.672], [2.78, -4.812, 5.672], [10.211, -17.684, 5.672], [4.559, -12.871, 5.5], [0.844, -6.435, 5.5], [8.275, -6.435, 5.5], [1.438, -10.383, 5.5], [8.869, -10.383, 5.5], [5.153, -3.947, 5.5], [5.153, -8.924, 5.503], [1.437, -2.487, 5.503], [8.869, -15.36, 5.503], [3.716, -10.727, 6.614], [0.0, -4.291, 6.614], [7.432, -17.163, 6.614], [0.002, -8.58, 6.614], [7.434, -8.58, 6.614], [3.718, -15.016, 6.614], [5.597, -12.871, 8.087], [1.881, -6.435, 8.087], [9.313, -6.435, 8.087], [0.918, -11.282, 8.088], [8.35, -11.282, 8.088], [4.634, -4.845, 8.088], [4.635, -8.026, 8.089], [0.919, -1.59, 8.089], [8.351, -14.462, 8.089], [2.946, -12.872, 8.052], [10.378, -12.872, 8.052], [6.662, -6.436, 8.052], [2.244, -8.986, 8.053], [9.676, -8.986, 8.053], [5.96, -15.422, 8.053], [5.96, -10.321, 8.052], [2.244, -3.885, 8.052], [9.676, -16.757, 8.052], [-0.0, -8.581, 9.327], [7.432, -8.581, 9.327], [3.716, -2.145, 9.327], [3.716, -10.727, 9.327], [-0.0, -4.291, 9.327], [7.432, -4.291, 9.327], [1.86, -12.871, 10.625], [9.286, -12.873, 10.647], [5.567, -6.439, 10.606], [2.796, -8.034, 10.591], [10.218, -8.049, 10.613], [6.512, -14.471, 10.635], [6.507, -11.268, 10.636], [2.795, -4.834, 10.594], [10.218, -17.693, 10.627], [4.52, -12.871, 10.617], [0.782, -6.435, 10.626], [8.214, -6.436, 10.602], [1.469, -10.328, 10.622], [8.89, -10.347, 10.63], [5.191, -3.892, 10.65], [5.184, -8.984, 10.633], [1.467, -2.54, 10.619], [8.889, -15.399, 10.644], [3.71, -10.77, 11.968], [11.123, -10.704, 11.957], [7.48, -4.297, 11.984], [-0.027, -8.597, 11.968], [7.459, -8.592, 11.956], [3.706, -14.971, 11.959], [5.571, -12.878, 13.131], [1.902, -6.436, 13.045], [9.319, -6.427, 12.995], [0.922, -11.279, 13.038], [8.362, -11.261, 13.134], [4.629, -4.866, 13.076], [4.632, -8.03, 13.058], [0.91, -1.583, 13.037], [8.372, -14.482, 13.189], [2.932, -12.872, 13.327], [10.424, -12.853, 13.175], [6.668, -6.453, 13.106], [2.25, -8.993, 13.066], [9.681, -8.968, 13.264], [5.941, -15.472, 13.107], [5.938, -10.293, 13.158], [2.234, -3.873, 13.057], [9.686, -16.763, 13.337], [11.33, -14.936, 14.609], [7.383, -8.559, 14.623], [3.703, -2.319, 14.6], [3.672, -10.599, 14.637], [0.111, -4.222, 14.629], [7.284, -4.408, 14.677], [16.694, -25.882, 15.7], [13.872, -24.312, 15.602], [12.231, -20.906, 15.979], [9.297, -19.383, 15.832], [16.236, -23.152, 16.815], [14.924, -19.406, 16.374], [12.063, -17.582, 15.937], [9.115, -15.696, 16.145], [17.63, -17.702, 15.683], [14.692, -16.642, 17.633], [11.653, -14.709, 17.481], [6.449, -14.367, 15.59], [17.746, -28.03, 17.52], [14.058, -27.243, 15.623], [9.448, -25.582, 15.76], [9.293, -22.498, 16.47], [14.541, -23.805, 19.38], [11.844, -23.559, 17.617], [9.14, -21.014, 19.639], [17.545, -25.892, 19.702], [12.981, -21.146, 19.195], [10.965, -19.147, 18.304], [7.908, -17.671, 17.92], [17.286, -22.188, 19.576], [15.569, -19.686, 19.254], [12.289, -16.856, 19.543], [9.306, -15.257, 19.504], [18.577, -19.563, 18.193], [14.656, -26.95, 19.334], [11.797, -25.69, 19.69], [9.195, -24.012, 19.458], [17.021, -29.967, 19.62], [15.673, -25.969, 22.229], [12.886, -24.36, 22.229], [10.099, -22.751, 22.229], [18.46, -27.578, 22.229], [15.673, -22.751, 22.229], [12.886, -21.142, 22.229], [10.099, -19.533, 22.229], [18.46, -24.36, 22.229], [15.673, -19.533, 22.229], [12.886, -17.924, 22.229], [10.099, -16.315, 22.229], [18.46, -21.142, 22.229], [15.673, -29.187, 22.229], [12.886, -27.578, 22.229], [10.099, -25.969, 22.229], [18.46, -30.796, 22.229], [16.512, -24.204, 24.928], [13.725, -22.595, 24.928], [10.938, -20.986, 24.928], [8.151, -19.377, 24.928], [16.512, -20.986, 24.928], [13.725, -19.377, 24.928], [10.938, -17.768, 24.928], [8.151, -16.159, 24.928], [16.512, -17.768, 24.928], [13.725, -16.159, 24.928], [10.938, -14.55, 24.928], [8.151, -12.94, 24.928], [16.512, -27.422, 24.928], [13.725, -25.813, 24.928], [10.938, -24.204, 24.928], [8.151, -22.595, 24.928]]}, "structure_relaxed_by_DFT": {"cell_angstrom": [[0.0, -12.872, 0.0], [11.148, -6.436, 0.0], [0.0, 0.0, 30.428]], "elements": ["Ti", "Ti", "Ti", "Ti", "Ti", "Ti", "Ti", "Ti", "Ti", "Si", "Si", "Si", "Si", "Si", "Si", "Si", "Si", "Si", "Ti", "Ti", "Ti", "Ti", "Ti", "Ti", "Ti", "Ti", "Ti", "Ti", "Ti", "Ti", "Ti", "Ti", "Ti", "Si", "Si", "Si", "Si", "Si", "Si", "Si", "Si", "Si", "Ti", "Ti", "Ti", "Ti", "Ti", "Ti", "Ti", "Ti", "Ti", "Ti", "Ti", "Ti", "Ti", "Ti", "Ti", "Si", "Si", "Si", "Si", "Si", "Si", "Si", "Si", "Si", "Ti", "Ti", "Ti", "Ti", "Ti", "Ti", "Ti", "Ti", "Ti", "Ti", "Ti", "Ti", "Ti", "Ti", "Ti", "Si", "Si", "Si", "Si", "Si", "Si", "Si", "Si", "Si", "Ti", "Ti", "Ti", "Ti", "Ti", "Ti", "In", "In", "In", "In", "In", "In", "In", "In", "In", "In", "In", "In", "In", "In", "In", "In", "In", "In", "In", "In", "In", "In", "In", "In", "In", "In", "In", "In", "In", "In", "In", "In", "In", "In", "In", "In", "In", "In", "In", "In", "In", "In", "In", "In", "In", "In", "In", "In", "In", "In", "In", "In", "In", "In", "In", "In", "In", "In", "In", "In", "In", "In", "In", "In"], "positions_angstrom": [[1.872, -12.871, 5.673], [9.304, -12.871, 5.673], [5.588, -6.435, 5.673], [2.779, -8.059, 5.672], [10.211, -8.059, 5.672], [6.495, -14.495, 5.672], [6.495, -11.248, 5.672], [2.78, -4.812, 5.672], [10.211, -17.684, 5.672], [4.559, -12.871, 5.5], [0.844, -6.435, 5.5], [8.275, -6.435, 5.5], [1.438, -10.383, 5.5], [8.869, -10.383, 5.5], [5.153, -3.947, 5.5], [5.153, -8.924, 5.503], [1.437, -2.487, 5.503], [8.869, -15.36, 5.503], [3.716, -10.727, 6.614], [0.0, -4.291, 6.614], [7.432, -17.163, 6.614], [0.002, -8.58, 6.614], [7.434, -8.58, 6.614], [3.718, -15.016, 6.614], [5.597, -12.871, 8.087], [1.881, -6.435, 8.087], [9.313, -6.435, 8.087], [0.918, -11.282, 8.088], [8.35, -11.282, 8.088], [4.634, -4.845, 8.088], [4.635, -8.026, 8.089], [0.919, -1.59, 8.089], [8.351, -14.462, 8.089], [2.946, -12.872, 8.052], [10.378, -12.872, 8.052], [6.662, -6.436, 8.052], [2.244, -8.986, 8.053], [9.676, -8.986, 8.053], [5.96, -15.422, 8.053], [5.96, -10.321, 8.052], [2.244, -3.885, 8.052], [9.676, -16.757, 8.052], [0.0, -8.581, 9.327], [7.432, -8.581, 9.327], [3.716, -2.145, 9.327], [3.716, -10.727, 9.327], [0.0, -4.291, 9.327], [7.432, -4.291, 9.327], [1.846, -12.872, 10.604], [9.271, -12.871, 10.619], [5.553, -6.437, 10.586], [2.794, -8.036, 10.575], [10.219, -8.041, 10.599], [6.513, -14.465, 10.603], [6.512, -11.277, 10.612], [2.799, -4.843, 10.568], [10.22, -17.705, 10.604], [4.513, -12.871, 10.575], [0.764, -6.437, 10.616], [8.198, -6.438, 10.587], [1.47, -10.324, 10.627], [8.891, -10.343, 10.593], [5.199, -3.879, 10.641], [5.189, -8.995, 10.619], [1.471, -2.551, 10.617], [8.89, -15.4, 10.593], [3.705, -10.796, 11.945], [11.102, -10.692, 11.936], [7.502, -4.285, 11.956], [-0.05, -8.62, 11.949], [7.478, -8.6, 11.938], [3.703, -14.948, 11.937], [5.544, -12.883, 13.064], [1.889, -6.441, 12.987], [9.282, -6.432, 12.945], [0.922, -11.274, 13.021], [8.372, -11.238, 13.084], [4.632, -4.851, 13.021], [4.638, -8.047, 13.003], [0.917, -1.613, 13.009], [8.376, -14.498, 13.088], [2.896, -12.874, 13.398], [10.416, -12.856, 13.128], [6.659, -6.445, 13.071], [2.245, -8.998, 13.041], [9.692, -8.945, 13.361], [5.944, -15.47, 13.069], [5.938, -10.303, 13.122], [2.238, -3.881, 13.014], [9.695, -16.796, 13.418], [11.35, -14.882, 14.575], [7.272, -8.522, 14.572], [3.728, -2.386, 14.552], [3.714, -10.544, 14.596], [0.177, -4.32, 14.574], [7.228, -4.401, 14.638], [16.593, -25.848, 15.621], [13.902, -24.404, 15.536], [12.228, -20.915, 15.916], [9.32, -19.37, 15.738], [16.178, -23.088, 16.762], [14.968, -19.414, 16.174], [12.122, -17.513, 15.928], [9.114, -15.713, 16.039], [17.644, -17.73, 15.604], [14.765, -16.714, 17.604], [11.586, -14.652, 17.419], [6.503, -14.35, 15.505], [17.702, -28.009, 17.41], [14.068, -27.27, 15.6], [9.433, -25.615, 15.675], [9.251, -22.538, 16.257], [14.52, -23.818, 19.299], [11.799, -23.594, 17.523], [9.09, -21.059, 19.498], [17.508, -25.885, 19.565], [12.932, -21.145, 19.06], [10.878, -19.17, 18.201], [7.798, -17.646, 17.805], [17.171, -22.0, 19.449], [15.405, -19.482, 19.14], [12.261, -16.914, 19.374], [9.21, -15.349, 19.359], [18.531, -19.53, 18.144], [14.636, -26.985, 19.207], [11.841, -25.7, 19.599], [9.254, -24.044, 19.351], [17.165, -29.95, 19.53], [15.711, -25.953, 22.075], [12.924, -24.344, 22.075], [10.137, -22.735, 22.075], [18.498, -27.562, 22.075], [15.711, -22.735, 22.075], [12.924, -21.126, 22.075], [10.137, -19.516, 22.075], [18.498, -24.344, 22.075], [15.711, -19.516, 22.075], [12.924, -17.908, 22.075], [10.137, -16.298, 22.075], [18.498, -21.126, 22.075], [15.711, -29.171, 22.075], [12.924, -27.562, 22.075], [10.137, -25.953, 22.075], [18.498, -30.78, 22.075], [16.55, -24.187, 24.774], [13.763, -22.578, 24.774], [10.976, -20.969, 24.774], [8.189, -19.36, 24.774], [16.55, -20.969, 24.774], [13.763, -19.36, 24.774], [10.976, -17.751, 24.774], [8.189, -16.142, 24.774], [16.55, -17.751, 24.774], [13.763, -16.142, 24.774], [10.976, -14.533, 24.774], [8.189, -12.924, 24.774], [16.55, -27.405, 24.774], [13.763, -25.796, 24.774], [10.976, -24.187, 24.774], [8.189, -22.578, 24.774]]}, "work_of_adhesion_is_capped": "The calculated work to part is larger than the metal's own work of cohesion, so the work of adhesion is the latter. The work to part is the interface's, and a margin of under about 0.1 J/m² doesn't settle which would break first.", "notes_on_the_results": {"known_limit": "The work to part is the strained film's, while the metal's surface energy is the unstrained one. The contact angle, the cap on the work of adhesion and any interface energy therefore mix the two, and may be biased where the strain changes the film's area by over 5%, as it does in this cell. The size of that bias wasn't calculated. ", "warnings": ["The first layer's atoms have moved sideways against one another by 1.2 Å in rms, so that layer has turned or rearranged under the rest of the film, and the results are for that structure. In PET-MAD this placing takes 2.07 J/m² to part, against a median of 2.04 for all 16.", "The ceramic's top, from which the height is taken, is at its highest Ti, and 0.22 Å above the bare face's. Of the atoms in its outer 1 Å, 6 of 6 Ti have risen by 0.13 to 0.22 Å.", "Relaxed from where they part, the two sides would give 2.57 J/m². The work to part is less, since a side lies lower when it's relaxed as it was first made.", "In every placing that PET-MAD tried, some atom left its layer, so this interface is not abrupt."]}, "run_times": ["search of a film's placings with PET-MAD (160 atoms): 262 s on 16 vCPUs (AMD EPYC).", "r²SCAN+rVV10 relaxation of a slab (160 atoms): 271 s on 60 vCPUs (AMD EPYC).", "r²SCAN+rVV10 relaxation of a slab, 4 runs (64 to 96 atoms): 55 to 1,369 s each on 16 vCPUs (AMD EPYC, Intel Xeon)."]}